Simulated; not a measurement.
{"formula": "Fe5B2", "space_group": "Cmmm", "property": "optical response and colour of a metal", "method": {"name": "r²SCAN", "program": "dft", "known_error": "In our tests on 21 metals, its reflectance near 633 nm missed the measured one by 4 percentage points in the median, but by 19 to 28 in copper, TiN and AuAl₂, and in an earlier test by 38 in VN."}, "notes": ["The spectrum is that of independent particles, without local fields or spin–orbit coupling. The free electrons' damping isn't calculated, but taken as 0.1 eV. The transitions between bands are smeared by 0.1 eV, and their lifetimes, which would smooth peaks and dips, are left out.", "A reflectance is a flat surface's at normal incidence, and the colour is that of its mirror reflection in daylight. They and ε are means over polarisations. The film is free-standing and has that mean ε, and the sunlight is AM1.5G. The sphere is far smaller than the wavelength, and a value for a range is a mean over photon energy.", "These are the figures of the magnetic order that is given, and can change much with that order. The plasma energy and colour can be far off if the moments are false.", "The lowest plasmon is taken as the first energy at which ε₁ rises through zero with an ε₂ under 2, or under 5 if that zero is sharp. The strongest peak of energy loss can lie far higher. Over 8 eV ε₁ often grazes zero, so the plasmon can be many eV wide, and another zero could have counted. Its energy hasn't been tested against measurement.", "The remaining notes are on the crystal's structure and ground state.", "r²SCAN puts the magnetic metals Cr, Fe and Co too low in energy beside many of their compounds, so one that has been made can seem unstable, most of all where that element is among its competing phases.", "r²SCAN can give a metal moments that are too large, or that the real one lacks, and can choose the wrong order."], "structure": {"cell": {"a": 2.9, "b": 16.402, "c": 2.862}, "sites": [["Fe", "2a", 0, 0, 0], ["Fe", "4i", 0, 0.1797, 0], ["Fe", "4j", 0, 0.4138, 0.5], ["B", "4j", 0, 0.2805, 0.5]], "relaxed_in": "r²SCAN", "starting_structure": "a calculated one from the Alexandria database"}, "values": {"unscreened_plasma_energy_of_free_electrons_eV": 4.16, "least_unscreened_plasma_energy_over_polarisations_eV": 3.52, "polarisation_of_plasmon_and_onset": "along c", "lowest_plasmon_eV": 22.96, "interband_onset_eV": null, "reflectance_percent": {"450 nm": 52, "550 nm": 56, "633 nm": 57, "650 nm": 56}, "permittivity_at_633_nm": {"ε1": 1.7, "ε2": 25}, "interband_ε2": {"0.5 eV": 66, "0.75 eV": 45, "1 eV": 36, "1.25 eV": 30, "1.5 eV": 26, "2 eV": 25, "3 eV": 15, "5 eV": 7.3}, "colour_CIELAB": {"L*": 80, "a*": -1, "b*": 4, "C*": 4}, "sunlight_absorbed_by_an_opaque_piece_percent": 41, "daylight_through_a_10_nm_film_percent": 20, "width_of_hyperbolic_range_eV": 0.0, "absorption_of_a_small_sphere_in_water_um2_per_um3": {"400 to 700 nm": 14, "700 to 1350 nm": 5.0}, "mean_interband_ε2_from_800_to_2500_nm": 38}, "ground_state": {"method": "r²SCAN", "program": "dft", "energy_above_hull_meV_per_atom": 21, "magnetic_order": "ferromagnetic"}, "notes_on_the_results": {"notes": ["The free electrons' plasma energy is 4.16 eV (4.2 along a, 3.5 along b and 4.7 along c). The plasmon is given for light polarised along c, where the crystal conducts best. That polarisation's ε₁ first rises through zero at 1.51 eV, but with an ε₂ of 25 that is too damped to count as a plasmon. The lowest zero that is sharp, or has little loss, is the plasmon at 22.96 eV.", "For light polarised along c, the ε₂ of the transitions between bands is already over 1 at 0.3 eV, the lowest energy that is looked at, so no onset is given. A clear window, in which it stays under 1 just above the plasmon, is looked for only where the plasmon lies under 5 eV.", "At 633 nm, by axis, ε is −1.9 + 24i along a, 6.3 + 28i along b and 0.60 + 25i along c. Depending on the polarisation, it reflects 58% along a, 56% along b and 57% along c, a contrast of 2 points.", "The absorption of a small sphere of it in water has no strong, clear peak between 0.5 and 5 eV, but rises to 73 μm² per μm³ by 5 eV. The sphere's plasmon needs ε₁ near −3.5 and a small ε₂.", "From 6.35 eV to 7.45 eV, ε₁ is negative for one polarisation and positive for another, and that is the widest of several such stretches. But to count as hyperbolic it has to be larger in size than ε₂ in both, and no such range is 0.05 eV wide. Within that stretch it comes nearest at 6.55 eV, where ε is 0.54 + 5.3i along a, −0.47 + 4.5i along b and −0.19 + 5.9i along c."]}, "run_times": {"this_property": ["r²SCAN single point with independent-particle optics (7 atoms, 1,260 k-points, 49 empty bands, spin-polarised): 5.3 min on 16 vCPUs (AMD EPYC)."]}}